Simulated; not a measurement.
{"material": "amorphous Ti₄₆P₂₄Ta₁₅Zr₁₅", "nominal_atomic_percent": {"P": 24.0, "Ta": 15.0, "Ti": 46.0, "Zr": 15.0}, "how_its_cells_were_made": "The learned potential PET-MAD-S 1.6 cooled 6 melts of about 100 atoms (starting temperature 2500 to 2900 K) at 27 to 32 K/ps, with its pressure corrected to DFT's, to 45% of their starting temperature, and then to 300 K in a few ps. VASP, in r²SCAN at one k-point, without spin, then relaxed each glass's atoms and volume at 0 K. So fast a quench leaves more disorder than a real glass has, and the composition may really crystallise or unmix.", "cell": "Number 5 of 6. One cell's values scatter about the glass's.", "atoms_in_the_cell": {"P": 23, "Ta": 15, "Ti": 45, "Zr": 15}, "structure": {"method": "A learned potential's quench, relaxed in r²SCAN by VASP.", "cubic_cell_side_angstrom": 11.85, "positions_angstrom": {"P": [[6.67, 8.41, 2.15], [1.18, 10.92, 10.64], [5.81, 5.01, 8.76], [4.03, 3.64, 5.9], [7.64, 7.93, 10.48], [11.45, 9.25, 7.89], [0.82, 0.72, 4.63], [3.35, 9.55, 1.29], [3.52, 7.31, 5.74], [10.0, 5.77, 9.04], [4.46, 1.72, 10.58], [0.5, 7.67, 0.07], [9.45, 6.92, 4.14], [4.72, 0.73, 3.77], [4.4, 8.9, 9.31], [2.14, 1.84, 1.47], [11.83, 3.56, 7.03], [5.61, 5.01, 1.95], [2.96, 11.57, 7.38], [10.3, 10.61, 2.34], [7.36, 2.67, 11.66], [1.63, 4.83, 3.62], [9.48, 2.4, 3.18]], "Ta": [[7.79, 0.57, 7.82], [8.25, 10.56, 9.9], [11.19, 4.2, 10.62], [4.5, 7.23, 1.44], [2.88, 8.8, 3.69], [9.56, 5.38, 1.98], [5.65, 9.32, 11.54], [8.65, 4.5, 4.93], [4.26, 9.44, 6.77], [5.51, 8.35, 4.46], [11.78, 2.04, 9.03], [5.45, 10.58, 2.34], [9.2, 10.44, 6.9], [9.14, 1.76, 9.97], [1.37, 8.4, 6.25]], "Ti": [[2.65, 8.55, 11.03], [10.07, 6.76, 11.42], [11.6, 0.92, 2.36], [7.89, 5.9, 7.67], [5.27, 4.23, 11.37], [9.35, 8.16, 8.62], [9.97, 11.73, 0.01], [0.35, 1.24, 11.66], [10.91, 11.42, 9.08], [11.17, 9.29, 10.55], [7.88, 7.9, 5.9], [2.64, 2.45, 3.95], [2.58, 11.56, 2.57], [5.37, 6.83, 10.46], [8.19, 0.37, 2.5], [1.43, 4.26, 8.87], [10.47, 1.37, 6.82], [10.14, 11.84, 4.58], [3.98, 5.74, 3.9], [3.94, 3.41, 8.5], [5.56, 5.95, 6.19], [9.36, 3.58, 7.86], [10.58, 8.75, 5.56], [7.29, 6.54, 0.72], [0.46, 11.17, 6.66], [6.63, 3.51, 6.81], [6.99, 6.26, 3.55], [2.34, 0.92, 9.32], [0.45, 10.01, 3.89], [0.77, 10.09, 1.09], [2.35, 2.93, 11.14], [6.49, 2.44, 9.28], [10.72, 8.0, 2.09], [6.67, 8.85, 8.19], [3.04, 11.19, 5.02], [8.4, 9.47, 3.67], [1.76, 6.88, 2.01], [0.16, 6.78, 4.12], [1.92, 2.0, 6.63], [1.97, 9.71, 8.67], [7.59, 3.64, 2.03], [8.17, 1.75, 5.24], [4.84, 1.83, 1.46], [9.78, 2.63, 0.67], [3.3, 11.65, 11.78]], "Zr": [[6.68, 0.21, 11.74], [6.56, 10.99, 5.24], [10.72, 5.98, 6.53], [0.46, 7.06, 9.18], [5.8, 3.21, 4.05], [4.89, 1.24, 6.51], [5.11, 11.4, 9.13], [0.32, 3.98, 1.52], [8.02, 4.82, 10.46], [3.39, 6.75, 8.38], [2.38, 5.71, 11.19], [3.24, 4.27, 1.62], [8.54, 9.45, 0.69], [11.47, 3.28, 4.54], [1.95, 5.15, 6.19]]}}, "density": {"method": "The volume that VASP's r²SCAN gave after the learned potential's quench.", "known_error": "Against 31 measured amorphous metals it was 3% high on average, and its root-mean-square error in a change was 9%.", "g_per_cm3": 6.93}, "resistivity": {"method": "Calculated by the Kubo–Greenwood formula, in r²SCAN without spin, by our plane-wave PAW DFT code, at 500 eV on a shifted 3×3×3 mesh. The formula's delta function is broadened to a half-width of 0.1 eV at 1/e of its height. The conductivity is averaged over the axes. The structure is VASP's relaxed one, with no thermal motion, so the temperature enters only by the Fermi function. Spin–orbit coupling, localisation beyond the cell, and a real sample's impurities, voids and surfaces are left out.", "known_error": "It narrowly missed our bar on 93 measured amorphous metals with under 40% of Mn, Fe and Co. It was about 10% low on average, and the root-mean-square error of the logarithm was 26% (32% among films), against 53% for one constant. By a split made afterwards, the 71 that are based on transition metals give 21% against 28%, with 83% of clearly different pairs in the right order, where our bar is 85%. All ten that measure over 300 µΩ cm came out at 0.4 to 0.7 of that. Only one of the 93 held nitrogen, and none was a boride or phosphide of an early transition metal.", "cautions": ["Some of these results are doubtful; see the notes after them."], "at_300_k_microohm_cm": 200.0, "at_other_broadenings_microohm_cm": {"0.05 eV": 204.0, "0.2 eV": 194.0, "0.4 eV": 181.0}, "notes_on_the_results": {"cautions": ["In this cell, the program found no broadening at which the conductivity is level at 300 K.", "Among the checked alloys that were calculated at 100 to 200 µΩ cm, one constant did as well as this method (22%), so a small difference from another such alloy may not be real."]}}, "density_of_states": {"method": "Our sums over the same levels, in r²SCAN without spin, by our plane-wave PAW DFT code, each broadened by exp(−x²/s²) with s = 0.15 eV, and counting both spins.", "known_error": "It wasn't checked against measurements. A measured Sommerfeld coefficient is larger than the bare one, by the electrons' coupling to vibrations and spins.", "at_the_fermi_level_per_ev_and_atom": 0.83}, "run_times": ["r²SCAN ground state and Kubo–Greenwood sums in our DFT code (98 atoms): 232 s on 16 vCPUs (AMD EPYC)."]}